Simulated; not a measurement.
{"formula": "Tl2BaNb2O7", "space_group": "C2/m", "property": "Bader charges", "method": {"name": "r²SCAN+rVV10, with Bader's analysis of the density", "program": "our DFT code", "known_error": "In our tests on over 100 crystals, our DFT code's and VASP's mean charges of an element differed by 0.01 e in the median, and by about 0.3 e at most, in perchlorates, where our DFT code's match a calculation with all the electrons."}, "notes": ["Sites are numbered by element in the order of the structure's list, and are given only where an element's atoms differ by 0.05 e or more.", "A Bader charge is not an oxidation state: in a salt it's usually smaller, and in an alloy it also counts how the atoms share the space.", "Our own script averages the atoms' charges, and gives any maximum of the density on a bond between two like atoms of a non-metal or metalloid to those atoms.", "The values leave out spin–orbit coupling.", "The remaining notes are on the crystal's structure and ground state.", "The gap in r²SCAN+rVV10 is typically 20 to 30% too narrow, by our tests."], "structure": {"cell": {"a": 5.713, "b": 5.681, "c": 11.465, "beta": 100.59}, "sites": [["Tl", "4i", 0.187, 0, 0.3942], ["Ba", "2a", 0, 0, 0], ["Nb", "4i", 0.4118, 0, 0.8094], ["O", "2b", 0, 0.5, 0], ["O", "4i", 0.3826, 0, 0.6463], ["O", "8j", 0.1902, 0.2509, 0.8239]], "relaxed_in": "r²SCAN+rVV10", "starting_structure": "a calculated one from the Alexandria database"}, "values": {"mean_charges_e": {"Tl": 0.76, "Ba": 1.58, "Nb": 2.82, "O": -1.25}, "charges_of_unlike_sites_e": {"O1": -1.36, "O2": -1.16, "O3": -1.27}, "mean_basin_volumes_Å3": {"Tl": 26.2, "Ba": 20.4, "Nb": 9.1, "O": 13.1}}, "ground_state": {"method": "r²SCAN+rVV10", "program": "our DFT code", "energy_above_hull_meV_per_atom": 0, "magnetic_order": "none"}, "run_times": {"this_property": ["Our DFT code, r²SCAN+rVV10 single point with Bader charges (12 atoms, 243 k-points): 10 s on 16 vCPUs (Intel Xeon)."]}}